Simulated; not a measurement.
{"formula": "Pd3Sn", "space_group": "Pm-3m", "property": "thermal expansion", "method": {"name": "the quasi-harmonic approximation to first order (Grüneisen's relation), by finite displacements in r²SCAN", "program": "The DFT code for the forces and stresses, with our own scripts for the phonons and their sums", "known_error": "In our test of r²SCAN on 24 metals, mostly elements, the mean coefficient near 300 K was typically 10% from the measured one, and nine in ten were within 27%."}, "notes": ["The phonons are frozen waves at 3 special wavevectors, in supercells of up to 16 atoms, with the crystal pulled and pushed by up to 0.8%.", "The modes and the stiffness are kept as at 0 K, so above 300 K a real crystal's coefficient usually rises further than these do.", "The full quasi-harmonic approximation, which lets the crystal soften as it swells, is no surer than the first order. Here the full approximation takes each frequency as a straight line in the strain. In our test on seven cubic crystals, a fifth to a third of its rise over the first-order value came from that simplification.", "In our test, a finer set of wavevectors typically moved the Grüneisen parameter of a group of modes by under 0.1, but by up to 0.4, and its mean frequency by up to 6%.", "The listed modes are at the volume of 0 K, and their Grüneisen parameters are for pressure from all sides. A single mode's is less sure than a group's, above all at a low frequency.", "Left out are defects, melting and other changes of phase, and any anharmonicity beyond the modes' shift with strain.", "A mean coefficient is over the directions, and at one temperature unless a range is named. The bulk moduli are Reuss's bound. Those at 0 and 300 K are the static lattice's at those temperatures' volumes, so they have only the softening that comes from swelling. The modes are grouped by frequency, and their Grüneisen parameters are weighted by heat capacity. Those, the thermal pressures and any compliances are at the volume of 0 K with zero-point motion, and the mean coefficient is the thermal pressure over three times the modulus there.", "Wavevectors q are in the reciprocal axes of the conventional cell.", "The values leave out spin–orbit coupling."], "caution": "Some of these results are doubtful; see the notes after them.", "structure": {"cell": {"a": 4.002}, "sites": [["Pd", "3c", 0, 0.5, 0.5], ["Sn", "1a", 0, 0, 0]], "relaxed_in": "r²SCAN", "starting_structure": "a measured one from the Crystallography Open Database"}, "values": {"mean_linear_expansion_at_300_K_1e-6_per_K": 14.4, "mean_linear_expansion_by_temperature_1e-6_per_K": {"100 K": 11.4, "200 K": 13.8, "300 K": 14.4, "400 K": 14.6, "500 K": 14.7, "700 K": 14.8, "1000 K": 14.8, "1300 K": null}, "mean_linear_expansion_from_300_to_1000_K_1e-6_per_K": 14.7, "fully_quasi_harmonic_expansion_at_300_K_1e-6_per_K": 16.3, "mean_gruneisen_parameter_at_300_K": 2.81, "mean_frequency_by_third_of_the_modes_cm-1": {"lowest": 80, "middle": 121, "highest": 174}, "gruneisen_parameter_by_third_of_the_modes": {"lowest": 3.1, "middle": 2.7, "highest": 2.7}, "part_of_mean_expansion_by_third_of_the_modes_1e-6_per_K": {"lowest": 5.3, "middle": 4.6, "highest": 4.5}, "thermal_pressure_at_300_K_MPa_per_K": 7.1, "zero_point_swelling_percent_of_volume": 0.39, "volume_at_300_K_Å3_per_atom": 16.24, "density_at_300_K_g_per_cm3": 11.2, "static_bulk_modulus_GPa": 167, "bulk_modulus_at_0_K_GPa": 164, "bulk_modulus_at_300_K_GPa": 156, "heat_capacity_at_constant_pressure_at_300_K_J_per_K_mol_atoms": 25.2, "specific_heat_at_300_K_J_per_g_K": 0.23, "electrons_part_of_heat_capacity_J_per_K_mol_atoms": 0.1, "calculated_wavevectors": [{"at": "q = (1/4, 0, 0)", "percent_of_zone": 25.0, "modes_as_cm-1_and_gruneisen_parameter": [[49, 2.6], [49, 2.6], [87, 2.4], [108, 3.0], [108, 3.0], [118, 3.1], [126, 3.2], [126, 3.2], [137, 2.3], [185, 2.62], [188, 2.64], [188, 2.64]]}, {"at": "q = (1/2, 1/4, 0)", "percent_of_zone": 50.0, "modes_as_cm-1_and_gruneisen_parameter": [[72, 3.3], [90, 2.3], [98, 2.8], [100, 2.6], [102, 2.9], [128, 2.0], [138, 3.1], [148, 3.0], [158, 2.7], [165, 2.8], [166, 2.5], [181, 2.51]]}, {"at": "q = (1/2, 1/2, 1/4)", "percent_of_zone": 25.0, "modes_as_cm-1_and_gruneisen_parameter": [[40, 7.0], [72, 3.6], [72, 3.6], [96, 2.4], [96, 2.4], [101, 2.6], [105, 1.9], [126, 2.1], [180, 2.95], [180, 2.95], [185, 2.82], [198, 2.6]]}]}, "measured": ["Measured: linear thermal expansion coefficient 12.8 10⁻⁶/K (293 K).", "Measured: volume 15.71 Å³/atom (diffraction).", "Measured: volume 15.61 Å³/atom (diffraction)."], "ground_state": {"method": "r²SCAN", "program": "dft", "energy_above_hull_meV_per_atom": 0, "magnetic_order": "none"}, "notes_on_the_results": {"notes": ["The wavevectors were chosen by the learned potentials PET-OMAD and PET-MAD, which give 13.8 and 15.9 × 10⁻⁶/K for the mean coefficient, on structures that the potentials relaxed and DFT didn't. In our tests such a set typically missed a denser one's mean coefficient by 1%, and one time in ten by 4%.", "By 1300 K its mean length has changed by over 1.7%, beyond which this first-order theory isn't trusted. At face value, and if the crystal stays solid, its mean coefficient is 14.9 × 10⁻⁶/K at 1300 K, which isn't counted as a result.", "No mode at these wavevectors has a negative Grüneisen parameter.", "In DFT the crystal has no imaginary mode at the wavevectors that were calculated for these numbers, near the volume that zero-point motion gives it. The electrons are smeared by 0.25 eV, which can hide an instability that comes from states near the Fermi level. The crystal is stable throughout the zone in the learned potentials PET-OMAD, PET-MAD and PET-OMat, on structures that the potentials relaxed and DFT didn't.", "A separate calculation of its harmonic spectrum, by frozen waves, found no imaginary mode at its own wavevectors.", "The remaining notes are on the crystal's structure and ground state.", "Learned potentials relaxed some other structures of this formula and put them higher, and DFT didn't calculate them, so one may still be lower.", "Spin–orbit coupling takes the ground state's density of states at the Fermi level from 0.21 to 0.16 per eV per atom."]}, "run_times": {"this_property": ["The learned potential PET-OMAD, relaxation, and quasi-harmonic phonons in supercells (4-atom unit cell): 36 s on 4 vCPUs (Intel Xeon).", "The learned potential PET-MAD, relaxation, and quasi-harmonic phonons in supercells (4-atom unit cell): 77 s on 4 vCPUs (Intel Xeon).", "The learned potential PET-OMat, relaxation, and quasi-harmonic phonons in supercells (4-atom unit cell): 48 s on 4 vCPUs (Intel Xeon).", "r²SCAN single point, 6 runs (4 atoms, 2,000 k-points): 5 to 6 s each on 4 vCPUs (AMD EPYC), summing to 35 s.", "r²SCAN single point, 10 runs (16 atoms): from 15 s (96 k-points) to 23 s (120 k-points) on 16 vCPUs (AMD EPYC), summing to 3.0 min.", "Together these used 62 vCPU-minutes."]}}